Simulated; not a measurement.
{"film": "Pt", "face": "Pt(111)", "precursor": "PtF6", "co_reactants": ["(CH3)2NNH2"], "about": "A calculated cycle of thermal atomic layer deposition (ALD), in growth on one face of the film itself, so it says nothing of nucleation on another material. Its values are calculated, and use a measurement only where they say so. The precursor and the process may never have been tried, and volatility wasn't calculated. * marks an adsorbed species, (g) a gas and (s) a solid. Formulas show which atoms are joined, and no multiple bonds.", "caveat": "In rev-vdW-DF2's tests of this slab with Cl, CO and an adatom, a finer k-mesh than the energies' moved an energy of adsorption by up to 0.02 eV (1.5%), a wider cell (where the site was the same) by 0.03 eV (1.7%), and more held layers by 0.04 eV (2.7%), where the percentages are of those energies' mean size.", "series": ["Thermal ALD on Pt(111) with (CH3)2NNH2, in which the metal's precursor changes", "Thermal ALD on Pt(111) from PtF6, in which the co-reactant changes", "Thermal ALD from PtF6 and (CH3)2NNH2, in which the film or its face changes"], "conditions": "PtF6 at 10 Pa for 2 s, then (CH3)2NNH2 at 100 Pa for 10 s, each followed by 5 s in vacuum.", "method": {"slab": "The slab was cut from the crystal at rev-vdW-DF2's lattice (a = 3.954 Å), and is 6.8 Å thick, with its lowest 50% of atoms held.", "dft": "Plane-wave PAW DFT in our DFT code. Each adsorbed fragment and each step was calculated alone on a slab about 11 to 14 Å wide. Learned potentials proposed poses and paths, and rev-vdW-DF2 gave the structures and the adsorbates' harmonic vibrations. r²SCAN+rVV10, optB88-vdW and RPBE are single points on those. optB88-vdW is close kin to rev-vdW-DF2, so their agreement shows little. RPBE has no dispersion, and can leave a molecule unbound on those structures, which acts as a false barrier to its landing, so its kinetics means little for bulky precursors.", "network": "The steps were listed by rule: the loss of each ligand, the scissions of small fragments, chosen transfers of H and of ligands, and the ways to volatile products. A step outside that list may be faster. A metal complex or silane that any of our cycles doses is taken only in the pose in which it lands, even where a step makes it on the face. Some have a form that is lower by 0.2 to about 2 eV, so such a step can be far too slow. A larger ligand breaks down only by the one or two routes that a rough search with the learned potential PET-MAD found easiest, and takes H in one order. That choice matters: for one Ru precursor, adding other cycles' carbon fragments cut the growth 7 to 600 times, and the precursor's own deposition thousands of times.", "rates": "Harmonic transition-state theory, on the adsorbates' own modes less a saddle's lowest, with those under 50 cm⁻¹ raised to that, and ideal gases with their full entropy. There's no tunnelling, and equivalent paths count once. Diffusion and a molecule's landing in its adsorbed state are assumed to have no barrier. An atom joins or leaves a solid, with no barrier, as a bare adatom. On a flat face a lone one usually lies well above the solid, so the last ligand may leave more easily at a real step or island. A metal atom can also do so with one of the face's O, as at a kink, and in a further run with one halogen. Either can give etching, which may or may not be real. Where DFT's layers of a compound film's own elements, or of Al or Zn, gather into islands, atoms also pass straight between those and the solids, which can speed etching as well as growth, though a step's values are a lone adatom's. Other atoms first have to leave theirs.", "simulation": "Our own mean-field rate equations, with 15 sites a nm² and nothing fitted to measurements, ran from the clean face for up to 100 cycles. Residues can go on building up for thousands, so even a growth that isn't marked as still changing may later fall, or stop. By-products never return, one with a metal, Si or B but no C or H leaves no faster than its vapour pressure in that functional allows (where it isn't also a reactant, and the calculated solids and 100 Pa of O2 can make it up; RPBE's is often many powers of ten above the others', and can give false etching), and the face keeps its structure. In a cycle, residues stay on top and block the face, and a solid that their chemical potentials favour is only noted. The precursor was also run by itself, on the steps that all its cycles on this face share, and once more with its metal's carbides, nitrides, oxides and phosphides free to grow and one atomic layer of the film within reach. Any carbon of its own can also become graphite, with no barrier, in a third such run, and in no other. In those three its own O, and its N except on a nitride, are crowded as its other fragments are. No other solid has a surface of its own, so the model can miss the growth of an oxide that ends a real window. The cycles ended sooner only where they repeated exactly, or were very slow to integrate. Any others are marked as still changing if their deposit varied by over 5% plus 0.005 atoms a nm² in the last 30, unless they swing. A swing's mean can depend on the time steps. Bare foreign adatoms that are under 1e-20 a site name no solid, unless the face also holds islands of them, or bare carbon chains.", "crowding": "A fragment's binding weakens as in DFT's layers of it, or of one with the same two or more atoms other than H, and steeply beyond the densest, which a small cell can make too sharp for a large ligand. Any other, and NH3, is raised by the layer's spreading pressure times its van der Waals footprint, and if it's volatile by at most its binding. Any attraction in DFT's layers is left out, unless single atoms gather into islands. A gas with a calculated vapour pressure counts as volatile above 1e-4 Pa, a sharp switch that can itself start or stop the growth. Only this cycle's own layers lend their curves, so another cycle on this face may crowd the same fragment differently. A molecule that may lie on top of the layer takes almost no room, so one that evaporates slowly can pile up past a layer. A metal complex's saddle is raised as its reactants are, and any other by the mean of its two sides. There are no hydrogen bonds between unlike species, so NH3 and H2O are hindered too much. In 5678 of our rev-vdW-DF2 calculations of a fragment or a saddle in a layer of another, made after this rule was chosen, the mean rise was 0.52 eV, and 0.80 eV by this rule, whose mean error was 0.50 eV (77% of the rises' mean size). 40% of those layers were of O, CO, Cl or F, and 75% on pure metals. A full layer can jam, since a step's products need their whole size in it, which can give a false lack of growth. Growth can be very sensitive to those sizes: making one residue 7% smaller cut one cycle's a hundredfold, and giving fragments that differ only in H their own sizes, in place of one, moved some onsets by over 200 K, in several functionals alike. The model also assumes that H crowds only H, that bare metal atoms crowd only each other, that a co-reactant's own O, N, halogen, Si, B, Al or Zn species crowd only each other (but for O beside a halide or oxide precursor), and that all the rest crowd each other. In DFT's layers those groups do crowd each other. The assumption stands in for a real layer's defects and for reactions on top of it, so the groups' amounts can add up to more than a real face holds. One further run has a single group. Where a layer was calculated in two cells, and its lone fragment binds more strongly in the wider one than in the narrower, that gain is left out, as is any smaller repulsion."}, "checks_against_measurements": ["This model missed our pass mark against published processes (70% of each outcome right, and temperatures within 50 K, better than guessing their median and 75% in order). So did an earlier version, whose cases guided its changes. It ran at its own doses, on flat faces, and is fitted to no case, but wasn't built blind to any. Growth counted, self-limited or not, at any temperature that the paper tried, unless one foreign solid stayed favoured. The figures are rev-vdW-DF2's. Its new cases are too few for a pass. Of 6 processes that grew the metal, it grew it in 3, but all of those are just old cases with one more dose. In 6 that grew an oxide or a nitride, it grew no metal, but nothing else either. For 7 precursors, its temperatures of decomposition were a mean 219 K from the published ones (42% of the absolute temperature; +162 K with its sign), or 120 K (23%; +40 K) if their carbon can become graphite, against 85 K for guessing their median. Many of the published ones are only upper bounds, and one is disputed. On the old cases, which are no test of the changes, it grew the metal in 19 of the 24 that did (RPBE in 4, and rev-vdW-DF2 in 2 if every adsorbate crowds every other), and wrongly in 3 of the 11 that didn't. It was off by 78 K (16%; +58 K) in 18 lowest reported temperatures of growth, against 47 K for guessing, and by 267 K (50%; +255 K) in 8 of decomposition, or 126 K (24%; +37 K) with graphite, against 86 K. Temperatures outside 50 to 650 °C count as those ends, and without graphite 9 of the 15 precursors didn't decompose below 650 °C. Most of the processes that grew the metal burn the ligands of Ru, Rh or Ir, and none confirms the model's growth from a chloride, or of a silicide or an aluminide.", "The model also missed our pass mark on published processes for Co, Cu, Ni, Pt, W and four nitrides, with no silicide or aluminide among them. They were listed beforehand, but the model was then changed after runs on closely related cycles, and a few weren't calculated. In rev-vdW-DF2 it grew the metal in 13 of 15 that did (7 if every adsorbate crowds every other, and 4 in RPBE), though two of those were only a Cu precursor's own decomposition. The count stayed at 13 until more of nitrogen's steps were added, which made it 14, but that came after these results had been seen, so the gain is no test. It grew the metal in just 2 of 12 more that had been set aside as poorer tests. It grew a conducting nitride in 2 of 10 that did, and only from 450 °C. Of 28 that gave an oxide, another nitride or nothing, it wrongly grew the conductor in 11 (4 with that crowding), and nothing in 14. With O₂ or O₃ as the only co-reactant, all 12 processes of Co, Cu, Ni and W really gave oxides, but it gave the metal in 7. It was off by a mean 122 K (23% of the absolute temperature; +89 K with its sign) in 11 lowest reported temperatures of growth, most of all on the nitrides, against 79 K for guessing their median. In 11 temperatures of decomposition, many only bounds and none on Cu or Ni, it was off by 264 K (51%; +264 K), or 135 K (26%; +84 K) with graphite, against 66 K. Those figures count as 650 °C the 2 that didn't grow below that, and the 7 that didn't decompose (1 with graphite).", "Against the tabulated enthalpies of 26 whole reactions of 12 precursors (halides, carbonyls and RuO₄), for each molecule of precursor, the mean absolute error was 1.57 eV (47% of the mean size) in rev-vdW-DF2, 1.59 (47%) in r²SCAN+rVV10, 1.94 (57%) in optB88-vdW and 1.76 (52%) in RPBE. Every one was too far uphill in every method, so the methods' spread doesn't show this error. VASP repeated three of them in all but RPBE, and was a further 0.05 to 0.36 eV uphill (2% to 13% of the error). In rev-vdW-DF2, 93 differences between them of over 0.3 eV (5.1 on average) were 15% off, and 95% had the right sign. So rev-vdW-DF2 missed our pass mark (0.5 eV and 15%). For 3 that burn two precursors' ligands, the mean absolute error was 5.53 eV (8.9% of the mean size) in rev-vdW-DF2, 4.46 (7.1%) in r²SCAN+rVV10, 5.67 (9.1%) in optB88-vdW and 4.88 (7.8%) in RPBE. So rev-vdW-DF2 missed our pass mark (the same).", "Against 15 barriers of small molecules on Ru, Rh, Ir and NiAl, derived from measurements (three are those of functionals that match molecular beams, one of them RPBE), the mean absolute error was 0.41 eV (46% of the mean size) in rev-vdW-DF2, 0.50 (55%) in r²SCAN+rVV10, 0.35 (39%) in optB88-vdW and 0.16 (18%) in RPBE. On average rev-vdW-DF2 put the 7 from the gas 0.56 eV (77%) too low, the 5 splittings on the surface 0.29 eV (31%) too low and the 3 recombinations 0.28 eV (22%) too high. In rev-vdW-DF2, 29 differences between them of over 0.2 eV (0.87 on average) were 58% off, and 86% had the right sign. So rev-vdW-DF2 missed our pass mark (0.2 eV and 25%, with differences under 50% off and 85% right in sign). RPBE met it. Trends between faces are barely tested. No measured case had a halogen, a precursor or a large ligand, or was on Mo or a silicide.", "Against 9 binding energies of H, O and small molecules on Ru, Rh and Ir, derived from measurements, the mean absolute error was 0.33 eV (29% of the mean size) in rev-vdW-DF2, 0.49 (43%) in r²SCAN+rVV10, 0.33 (29%) in optB88-vdW and 0.29 (25%) in RPBE. In rev-vdW-DF2, all of them were too strong. RPBE's error is mostly that of NH₃ and two alkanes, which it binds too weakly or not at all. In rev-vdW-DF2, 7 differences between them of over 0.2 eV (0.61 on average) were 25% off, and 100% had the right sign. So rev-vdW-DF2 missed our pass mark (0.2 eV and 25%, with differences under 50% off and 85% right in sign). Trends between faces are barely tested. No measured case had a halogen, a precursor or a large ligand, or was on Mo or a compound."], "this_network": {"fragments": 65, "steps": {"with a saddle": 95, "with no saddle on their lowest proposed path": 3, "with an estimated top": 4, "dropped, since a fragment of theirs falls apart by itself": 1}, "layers": 12}, "how_steps_are_given": "Each functional's list is the reaction energy and the barrier (electronic, in eV), and log10 of the rate constant per second at 200, 300 and 400 °C. All are for the bare face, and count from reactants that lie apart, so crowding changes them. A rate is the constant times each reactant's coverage, and a landing's is for one site at its dose's pressure. The bonds and the prefactor are rev-vdW-DF2's, and the prefactor goes with the electronic barrier at 300 °C. The lists of fastest steps rank only scissions, chosen transfers and desorption, and not additions or most other reverse steps, which may be faster.", "cycle": {"simulation": "rev-vdW-DF2's at 400 °C", "outcome": "etching, with solid C favoured", "route": "A closed route for one unit of film, which doesn't run at any useful rate. It's pieced together from the commonest steps in any of that simulation's cycles, with a preference for taking up a co-reactant and for ordinary by-products.", "net": {"reaction": "PtF6(g) + 3/2 (CH3)2NNH2(g) → Pt(s) + CH3NCH2(g) + HCN(g) + 1/2 N2(g) + 6 HF(g)", "electronic energy, and free energy at 200, 300 and 400 °C with each gas at 1 bar, in eV": {"rev-vdW-DF2": [-6.51, -11.07, -11.93, -12.8], "r²SCAN+rVV10": [-6.34, -10.9, -11.76, -12.63], "optB88-vdW": [-6.41, -10.97, -11.83, -12.7], "RPBE": [-7.12, -11.68, -12.55, -13.41]}, "agreement": "The functionals agree on the sign at 300 °C, where they differ by up to 0.79 eV, or 7% of its mean size.", "by_other_methods": {"about": "Enthalpy at 298 K, partly from measurement. The gases and the solid's free atoms are in each method, in Gaussians, with rev-vdW-DF2's vibrations. The atoms condense by their elements' measured enthalpies of sublimation (CRC Handbook, 2000), and a compound forms from its elements in rev-vdW-DF2. It has no spin–orbit coupling, whose lowering of a heavy atom would put deposition further downhill. No rate or simulation uses it. Against the tabulated enthalpies of 12 reductions of gaseous halides and oxides by H₂, the mean absolute error was 0.46 eV (20% of the mean size) in ωB97M-V, 0.55 (23%) in ωB97M(2) and 0.35 (15%) in CCSD(T). So ωB97M-V missed our pass mark (0.5 eV and 15%). On the 26 reactions by which the slabs' methods were checked, the mean absolute error was 0.72 eV (21% of the mean size) in ωB97M-V, 0.85 (25%) in ωB97M(2) and 0.32 (9.4%) in CCSD(T). On the 3 that burn ligands, the mean absolute error was 1.68 eV (2.7% of the mean size) in ωB97M-V, 1.68 (2.7%) in ωB97M(2) and 0.32 (2.1%) in CCSD(T) (on the 1 that gave a value). No scored case had Rh or Ir.", "enthalpy_at_25_°C_eV": {"CCSD(T)": -10.61, "ωB97M-V": -10.01, "ωB97M(2)": -9.69}}}, "doses": [{"dose": "PtF6", "sum": "Pt(s) + PtF6(g) → 2 PtF3*", "steps": [{"step": "PtF6(g) → PtF6*", "rev-vdW-DF2": [-3.24, 0.0, 3.7, 3.6, 3.6], "r²SCAN+rVV10": [-4.02, 0.0, 3.7, 3.6, 3.6], "optB88-vdW": [-3.43, 0.0, 3.7, 3.6, 3.6], "RPBE": [-2.19, 0.0, 3.7, 3.6, 3.6]}, {"step": "PtF6* → PtF5* + F*", "rev-vdW-DF2": [-0.27, 0.89, 3.9, 5.5, 6.7], "r²SCAN+rVV10": [-0.34, 0.94, 3.4, 5.1, 6.4], "optB88-vdW": [-0.25, 0.87, 4.1, 5.7, 6.9], "RPBE": [0.0, 0.94, 3.4, 5.1, 6.4], "bonds_at_the_saddle": "Pt–F 2.61 Å", "log10_prefactor": 13.4}, {"step": "PtF5* → PtF4* + F*", "rev-vdW-DF2": [-0.47, 0.52, 7.6, 8.5, 9.2], "r²SCAN+rVV10": [-0.53, 0.6, 6.8, 7.9, 8.6], "optB88-vdW": [-0.47, 0.52, 7.6, 8.6, 9.2], "RPBE": [-0.43, 0.59, 6.8, 7.9, 8.7], "bonds_at_the_saddle": "Pt–F 2.41 Å", "log10_prefactor": 13.1}, {"step": "PtF4* → PtF3* + F*", "rev-vdW-DF2": [-0.02, 0.63, 6.2, 7.3, 8.2], "r²SCAN+rVV10": [0.02, 0.65, 6.0, 7.2, 8.0], "optB88-vdW": [0.05, 0.69, 5.6, 6.9, 7.8], "RPBE": [-0.09, 0.68, 5.6, 6.9, 7.8], "bonds_at_the_saddle": "Pt–F 2.40 Å", "log10_prefactor": 12.9}, {"step": "Pt(s) → Pt*", "reaction_energy_eV": {"rev-vdW-DF2": 1.16, "r²SCAN+rVV10": 1.13, "optB88-vdW": 1.11, "RPBE": 1.03}}, {"step": "Pt* + F* → PtF*", "rev-vdW-DF2": [-0.92, 0.17, 10.7, 11.0, 11.2], "r²SCAN+rVV10": [-0.82, 0.13, 11.1, 11.4, 11.5], "optB88-vdW": [-0.91, 0.17, 10.7, 11.0, 11.2], "RPBE": [-1.07, 0.26, 9.8, 10.3, 10.6], "bonds_at_the_saddle": "Pt–F 4.72 Å", "log10_prefactor": 12.5}, {"step": "PtF* + F* → PtF2*", "rev-vdW-DF2": [0.01, 0.29, 9.1, 9.6, 10.0], "r²SCAN+rVV10": [-0.13, 0.33, 8.7, 9.3, 9.7], "optB88-vdW": [-0.04, 0.26, 9.4, 9.9, 10.2], "RPBE": [0.24, 0.31, 8.9, 9.5, 9.9], "bonds_at_the_saddle": "Pt–F 2.04 Å", "log10_prefactor": 12.2}, {"step": "PtF2* + F* → PtF3*", "rev-vdW-DF2": [-0.32, 0.6, 6.1, 7.2, 8.0], "r²SCAN+rVV10": [-0.26, 0.61, 6.0, 7.1, 7.9], "optB88-vdW": [-0.32, 0.59, 6.2, 7.3, 8.0], "RPBE": [-0.42, 0.71, 4.9, 6.2, 7.2], "bonds_at_the_saddle": "Pt–F 2.33 Å", "log10_prefactor": 12.5}]}, {"dose": "(CH3)2NNH2", "sum": "2 PtF3* + 3/2 (CH3)2NNH2(g) → 2 Pt(s) + CH3NCH2(g) + HCN(g) + 1/2 N2(g) + 6 HF(g)", "steps": [{"step": "(CH3)2NNH2(g) → (CH3)2NNH2*", "times": "3/2", "rev-vdW-DF2": [-1.74, 0.0, 5.0, 5.0, 4.9], "r²SCAN+rVV10": [-1.99, 0.0, 5.0, 5.0, 4.9], "optB88-vdW": [-1.76, 0.0, 5.0, 5.0, 4.9], "RPBE": [-0.61, 0.0, 5.0, 5.0, 4.9]}, {"step": "(CH3)2NNH2* → CH3N(CH3)NH* + H*", "times": "1/2", "rev-vdW-DF2": [-0.01, 0.88, 4.0, 5.4, 6.4], "r²SCAN+rVV10": [-0.28, 0.82, 4.7, 6.0, 6.9], "optB88-vdW": [0.12, 0.92, 3.6, 5.1, 6.1], "RPBE": [0.44, 1.17, 0.9, 2.9, 4.2], "bonds_at_the_saddle": "N–H 1.64 Å", "log10_prefactor": 13.2}, {"step": "(CH3)2NNH2* → N(CH3)2* + NH2*", "note": "Its lowest proposed path had no saddle. Any further barrier is the height of a pose on that path over the lowest one.", "rev-vdW-DF2": [-0.33, 0.59, 8.9, 9.9, 10.7], "r²SCAN+rVV10": [-0.56, 0.58, 8.9, 10.0, 10.7], "optB88-vdW": [-0.28, 0.57, 9.0, 10.0, 10.8], "RPBE": [0.02, 0.77, 6.9, 8.3, 9.3], "log10_prefactor": 15.1}, {"step": "CH3N(CH3)NH* → CH3N(CH2)NH* + H*", "times": "1/2", "rev-vdW-DF2": [0.01, 0.94, 5.7, 7.3, 8.5], "r²SCAN+rVV10": [-0.12, 1.15, 3.5, 5.5, 6.9], "optB88-vdW": [0.12, 0.89, 6.3, 7.8, 8.9], "RPBE": [0.17, 0.58, 9.6, 10.6, 11.2], "bonds_at_the_saddle": "C–H 1.99 Å", "log10_prefactor": 15.6}, {"step": "CH3N(CH2)NH* → CH3N(CH)NH* + H*", "times": "1/2", "rev-vdW-DF2": [-0.05, 0.63, 9.3, 10.3, 11.0], "r²SCAN+rVV10": [-0.04, 0.8, 7.5, 8.8, 9.7], "optB88-vdW": [0.0, 0.63, 9.3, 10.3, 11.0], "RPBE": [-0.27, 0.28, 13.0, 13.1, 13.1], "bonds_at_the_saddle": "C–H 1.52 Å", "log10_prefactor": 15.8}, {"step": "CH3N(CH)NH* → CH3N(CH)N* + H*", "times": "1/2", "rev-vdW-DF2": [0.21, 0.89, 5.8, 7.1, 8.0], "r²SCAN+rVV10": [0.17, 0.97, 4.9, 6.4, 7.4], "optB88-vdW": [0.27, 0.93, 5.3, 6.7, 7.7], "RPBE": [0.14, 0.89, 5.7, 7.1, 8.0], "bonds_at_the_saddle": "N–H 1.44 Å", "log10_prefactor": 14.9}, {"step": "CH3N(CH)N* → CH3NN* + CH*", "times": "1/2", "rev-vdW-DF2": [-0.78, 0.77, 6.4, 7.7, 8.6], "r²SCAN+rVV10": [-0.93, 0.8, 6.0, 7.4, 8.4], "optB88-vdW": [-0.77, 0.75, 6.5, 7.9, 8.8], "RPBE": [-0.71, 0.72, 6.9, 8.1, 9.0], "bonds_at_the_saddle": "C–N 2.03 Å", "log10_prefactor": 14.5}, {"step": "PtF3* → PtF2* + F*", "times": "2", "rev-vdW-DF2": [0.32, 0.92, 3.0, 4.7, 5.9], "r²SCAN+rVV10": [0.26, 0.87, 3.6, 5.2, 6.3], "optB88-vdW": [0.32, 0.91, 3.2, 4.8, 6.0], "RPBE": [0.42, 1.13, 0.8, 2.9, 4.3], "bonds_at_the_saddle": "Pt–F 2.33 Å", "log10_prefactor": 12.8}, {"step": "N(CH3)2* → CH3NCH2* + H*", "rev-vdW-DF2": [-0.47, 0.41, 10.4, 10.9, 11.3], "r²SCAN+rVV10": [-0.62, 0.45, 9.9, 10.5, 11.0], "optB88-vdW": [-0.36, 0.42, 10.2, 10.8, 11.2], "RPBE": [-0.33, 0.36, 10.9, 11.3, 11.7], "bonds_at_the_saddle": "C–H 1.44 Å", "log10_prefactor": 14.5}, {"step": "CH3NCH2* → CH3NCH2(g)", "rev-vdW-DF2": [1.63, 1.63, 1.8, 4.7, 6.7], "r²SCAN+rVV10": [1.99, 1.99, -2.1, 1.5, 3.9], "optB88-vdW": [1.55, 1.55, 2.6, 5.3, 7.2], "RPBE": [0.46, 0.46, 13.0, 13.1, 13.1], "log10_prefactor": 19.0}, {"step": "CH3NN* → CH2NN* + H*", "times": "1/2", "rev-vdW-DF2": [0.23, 1.1, 2.2, 4.0, 5.2], "r²SCAN+rVV10": [0.16, 1.04, 2.9, 4.5, 5.7], "optB88-vdW": [0.28, 1.18, 1.4, 3.3, 4.6], "RPBE": [0.31, 1.41, -1.1, 1.2, 2.9], "bonds_at_the_saddle": "C–H 1.70 Å", "log10_prefactor": 13.6}, {"step": "CH2NN* → N2* + CH2*", "times": "1/2", "rev-vdW-DF2": [-0.86, 0.44, 9.5, 10.2, 10.7], "r²SCAN+rVV10": [-1.0, 0.42, 9.6, 10.3, 10.8], "optB88-vdW": [-0.85, 0.39, 9.9, 10.6, 11.1], "RPBE": [-0.95, 0.4, 9.8, 10.5, 11.0], "bonds_at_the_saddle": "C–N 2.02 Å", "log10_prefactor": 14.0}, {"step": "PtF2* → PtF* + F*", "times": "2", "rev-vdW-DF2": [-0.01, 0.28, 10.3, 10.8, 11.2], "r²SCAN+rVV10": [0.13, 0.45, 8.5, 9.3, 9.9], "optB88-vdW": [0.04, 0.3, 10.1, 10.7, 11.1], "RPBE": [-0.24, 0.06, 12.6, 12.7, 12.8], "bonds_at_the_saddle": "Pt–F 2.04 Å", "log10_prefactor": 13.3}, {"step": "N2* → N2(g)", "times": "1/2", "rev-vdW-DF2": [0.31, 0.31, 12.4, 12.8, 13.1], "r²SCAN+rVV10": [0.45, 0.45, 10.9, 11.6, 12.1], "optB88-vdW": [0.28, 0.28, 12.8, 13.1, 13.1], "RPBE": [-0.15, 0.0, 13.0, 13.1, 13.1], "log10_prefactor": 15.6}, {"step": "CH2* → CH* + H*", "times": "1/2", "rev-vdW-DF2": [-0.62, 0.18, 12.1, 12.3, 12.4], "r²SCAN+rVV10": [-0.77, 0.08, 13.0, 13.1, 13.1], "optB88-vdW": [-0.5, 0.28, 11.0, 11.3, 11.6], "RPBE": [-0.52, 0.27, 11.2, 11.5, 11.7], "bonds_at_the_saddle": "C–H 1.35 Å", "log10_prefactor": 13.9}, {"step": "NH2* → NH* + H*", "rev-vdW-DF2": [-0.1, 1.15, 2.6, 4.5, 5.8], "r²SCAN+rVV10": [-0.23, 1.11, 3.1, 4.9, 6.1], "optB88-vdW": [-0.01, 1.23, 1.9, 3.9, 5.3], "RPBE": [0.03, 1.28, 1.2, 3.4, 4.9], "bonds_at_the_saddle": "N–H 1.42 Å", "log10_prefactor": 14.7}, {"step": "NH* → H* + N*", "rev-vdW-DF2": [0.35, 1.31, 1.0, 3.2, 4.7], "r²SCAN+rVV10": [0.29, 1.35, 0.5, 2.8, 4.4], "optB88-vdW": [0.41, 1.35, 0.5, 2.8, 4.4], "RPBE": [0.37, 1.31, 1.0, 3.2, 4.7], "bonds_at_the_saddle": "N–H 1.48 Å", "log10_prefactor": 14.7}, {"step": "PtF* + H* → Pt* + HF*", "times": "2", "note": "Its top is the highest of several saddles.", "rev-vdW-DF2": [0.43, 0.51, 6.8, 7.7, 8.4], "r²SCAN+rVV10": [0.52, 0.56, 6.2, 7.2, 8.0], "optB88-vdW": [0.38, 0.44, 7.4, 8.3, 8.8], "RPBE": [0.33, 0.6, 5.8, 6.9, 7.7], "bonds_at_the_saddle": "Pt–F 2.07 Å, F–H 1.43 Å", "log10_prefactor": 12.2}, {"step": "CH* + N* → HCN*", "rev-vdW-DF2": [0.51, 1.92, -6.9, -3.3, -0.8], "r²SCAN+rVV10": [0.75, 2.08, -8.6, -4.7, -2.0], "optB88-vdW": [0.36, 1.96, -7.3, -3.6, -1.1], "RPBE": [0.3, 1.94, -7.1, -3.5, -1.0], "bonds_at_the_saddle": "C–N 1.80 Å", "log10_prefactor": 13.6}, {"step": "HCN* → HCN(g)", "rev-vdW-DF2": [1.12, 1.12, 5.1, 7.1, 8.5], "r²SCAN+rVV10": [1.36, 1.36, 2.6, 5.0, 6.7], "optB88-vdW": [1.07, 1.07, 5.7, 7.6, 8.9], "RPBE": [0.47, 0.47, 12.1, 12.8, 13.1], "log10_prefactor": 17.0}, {"step": "F* + H* → HF*", "times": "4", "rev-vdW-DF2": [-0.49, 0.27, 9.8, 10.3, 10.7], "r²SCAN+rVV10": [-0.3, 0.38, 8.5, 9.3, 9.8], "optB88-vdW": [-0.53, 0.24, 10.1, 10.5, 10.8], "RPBE": [-0.74, 0.28, 9.7, 10.2, 10.6], "bonds_at_the_saddle": "F–H 1.50 Å", "log10_prefactor": 12.6}, {"step": "HF* → HF(g)", "times": "6", "rev-vdW-DF2": [0.17, 0.17, 11.4, 11.6, 11.7], "r²SCAN+rVV10": [0.24, 0.24, 10.7, 11.0, 11.2], "optB88-vdW": [0.19, 0.19, 11.2, 11.4, 11.5], "RPBE": [0.03, 0.03, 12.9, 12.9, 12.8], "log10_prefactor": 13.1}, {"step": "Pt* → Pt(s)", "times": "2", "reaction_energy_eV": {"rev-vdW-DF2": -1.16, "r²SCAN+rVV10": -1.13, "optB88-vdW": -1.11, "RPBE": -1.03}}]}]}, "competing_reactions": {"fastest_steps_of_each_reactant_and_ligand": {"PtF6*": [{"step": "PtF6* + H* → PtF5* + HF*", "note": "Its top isn't a converged saddle, but is held where a learned potential's was.", "rev-vdW-DF2": [-0.76, 0.47, 8.3, 9.1, 9.7], "r²SCAN+rVV10": [-0.64, 0.62, 6.7, 7.8, 8.6], "optB88-vdW": [-0.78, 0.45, 8.5, 9.3, 9.9], "RPBE": [-0.73, 0.44, 8.6, 9.4, 9.9], "log10_prefactor": 13.3}, {"step": "PtF6* → PtF5* + F*", "values": "as above"}, {"step": "PtF6* → PtF6(g)", "rev-vdW-DF2": [3.24, 3.24, -16.8, -11.0, -6.9], "r²SCAN+rVV10": [4.02, 4.02, -25.1, -17.8, -12.7], "optB88-vdW": [3.43, 3.43, -18.8, -12.6, -8.3], "RPBE": [2.19, 2.19, -5.6, -1.7, 1.0], "log10_prefactor": 17.5}], "(CH3)2NNH2*": [{"step": "(CH3)2NNH2* → N(CH3)2* + NH2*", "values": "as above"}, {"step": "(CH3)2NNH2* → CH3N(CH3)NH* + H*", "values": "as above"}, {"step": "(CH3)2NNH2* → (CH3)2NNH2(g)", "rev-vdW-DF2": [1.74, 1.74, -0.5, 2.6, 4.7], "r²SCAN+rVV10": [1.99, 1.99, -3.1, 0.4, 2.8], "optB88-vdW": [1.76, 1.76, -0.7, 2.4, 4.5], "RPBE": [0.61, 0.61, 11.6, 12.6, 13.1], "log10_prefactor": 17.9}]}, "the_precursor_alone": {"about": "One dose and purge of the precursor on the clean face at 400 °C, in rev-vdW-DF2's simulation.", "gases_given_off_less_taken_up_per_nm2": {"PtF6(g)": -9.5, "PtF4(g)": 8.7, "PtF5(g)": 1.8, "F2(g)": 0.99, "F(g)": 0.069}, "left_on_each_nm2": {"PtF3*": 2.5, "F*": 1.5, "PtF4*": 0.61, "PtF*": 0.083}, "doubt": "For its gases to leave at 400 °C, the model's crowding has to weaken their binding: F2's by at least 1.7 eV. On a real face they may stay, or react in another way.", "one_of_its_routes": "1/4 Pt(s) + PtF6(g) → PtF5(g) + 1/4 PtF4(g)", "steps": [{"step": "PtF6(g) → PtF6*", "values": "as above"}, {"step": "PtF6* → PtF5* + F*", "values": "as above"}, {"step": "PtF5* → PtF5(g)", "rev-vdW-DF2": [3.57, 3.57, -19.2, -12.8, -8.3], "r²SCAN+rVV10": [4.24, 4.24, -26.5, -18.8, -13.4], "optB88-vdW": [3.69, 3.69, -20.6, -13.9, -9.3], "RPBE": [2.23, 2.23, -5.0, -1.1, 1.7], "log10_prefactor": 18.6}, {"step": "Pt(s) → Pt*", "times": "1/4", "values": "as above"}, {"step": "Pt* + F* → PtF*", "times": "1/4", "values": "as above"}, {"step": "PtF* + F* → PtF2*", "times": "1/4", "values": "as above"}, {"step": "PtF2* + F* → PtF3*", "times": "1/4", "values": "as above"}, {"step": "PtF3* + F* → PtF4*", "times": "1/4", "rev-vdW-DF2": [0.02, 0.65, 5.4, 6.6, 7.4], "r²SCAN+rVV10": [-0.02, 0.63, 5.6, 6.8, 7.6], "optB88-vdW": [-0.05, 0.64, 5.6, 6.7, 7.6], "RPBE": [0.09, 0.77, 4.1, 5.5, 6.6], "bonds_at_the_saddle": "Pt–F 2.40 Å", "log10_prefactor": 12.3}, {"step": "PtF4* → PtF4(g)", "times": "1/4", "rev-vdW-DF2": [2.74, 2.74, -11.7, -6.8, -3.4], "r²SCAN+rVV10": [3.36, 3.36, -18.2, -12.2, -7.9], "optB88-vdW": [2.87, 2.87, -13.0, -7.9, -4.3], "RPBE": [1.48, 1.48, 1.7, 4.3, 6.1], "log10_prefactor": 17.3}]}, "by_thermodynamics": {"about": "Each reactant's most favourable overall reaction by itself or with the film, whatever its rate, among the calculated solids and this network's gases, by rev-vdW-DF2's free energy at 300 °C.", "PtF6": {"reaction": "1/2 Pt(s) + PtF6(g) → 3/2 PtF4(s)", "electronic energy, and free energy at 200, 300 and 400 °C with each gas at 1 bar, in eV": {"rev-vdW-DF2": [-2.08, -0.97, -0.75, -0.54], "r²SCAN+rVV10": [-2.85, -1.74, -1.52, -1.31], "optB88-vdW": [-2.51, -1.4, -1.18, -0.97], "RPBE": [-0.98, 0.13, 0.35, 0.56]}, "agreement": "The functionals disagree on the sign at 300 °C, where they differ by up to 1.87 eV, or 197% of its mean size."}, "(CH3)2NNH2": {"reaction": "(CH3)2NNH2(g) → N2(g) + 2 CH4(g)", "electronic energy, and free energy at 200, 300 and 400 °C with each gas at 1 bar, in eV": {"rev-vdW-DF2": [-1.71, -3.26, -3.54, -3.81], "r²SCAN+rVV10": [-1.76, -3.32, -3.59, -3.87], "optB88-vdW": [-1.83, -3.38, -3.66, -3.94], "RPBE": [-2.3, -3.86, -4.13, -4.41]}, "agreement": "The functionals agree on the sign at 300 °C, where they differ by up to 0.59 eV, or 16% of its mean size."}}, "decomposition_in_the_gas": {"method": "Single points in Gaussian bases in our DFT code, on PBE0-D3(BJ) structures, for the single steps that a search with the learned potential OrbMol-v2 found likeliest. Saddles have transition-state theory's rates, and bonds that break without one a ceiling, from rejoining at every collision. The rates are for 10 Pa of the vapour in 100 Pa of N2, and are forward ones alone, so less is lost where the products rejoin. Surfaces, chains and routes of several steps aren't counted, and can be far faster. Against 5 measured rates of silanes' and aluminium alkyls' eliminations at high pressure, the rates were off by a mean factor of 18.1 in ωB97M-V, 19.8 in PBE0-D3(BJ) and 86.0 in r²SCAN-D4. As free-energy barriers, in ωB97M-V, 8 differences between them of over 0.2 eV (0.68 on average) were 29% off, and 100% had the right sign. So ωB97M-V missed our pass mark (tenfold, with differences under 50% off and 85% right in sign). No transition metal's rate was checked, nor the slowing at low pressure. These rates aren't in the simulation.", "PtF6": {"fastest_at_400_°C": "PtF6 → PtF5 + F", "log10 of a ceiling on the calculated channels' forward rate per second at 200, 300 and 400 °C": {"ωB97M-V": [-3.0, -0.1, 1.7], "PBE0-D3(BJ)": [-5.3, -1.9, 0.3], "r²SCAN-D4": [-11.3, -6.4, -3.2], "ωB97M(2)": [-4.5, -1.3, 0.8], "CCSD(T)": [-3.0, -0.2, 1.7]}}, "(CH3)2NNH2": {"fastest_at_400_°C": "(CH3)2NNH2 → N(CH3)2 + NH2", "log10 of a ceiling on the calculated channels' forward rate per second at 200, 300 and 400 °C": {"ωB97M-V": [-9.6, -4.9, -1.7], "PBE0-D3(BJ)": [-8.5, -4.0, -1.1], "r²SCAN-D4": [-6.3, -2.5, 0.1], "ωB97M(2)": [-10.2, -5.3, -2.0], "CCSD(T)": [-9.4, -4.7, -1.6]}}}}, "simulated_growth": {"about": "Simulated every 25 °C. Growth is the metal's atoms a nm² in the last cycle, and counts from 0.15. It's unlimited, as in chemical vapour deposition, if it's over 30 or if a dose of the precursor by itself still deposits over a quarter as much after 200 to 1,900 s of it, on the shared steps, which lack any traps or routes that this cycle's add. That deposit may then still be changing, by tenfold or more. What one reactant deposits otherwise is named at about that share, and etching is a net loss of the metal. Such rates assume an endless supply of gas. Self-limited growth needn't be saturated, since the cycle may clear the residues that stop a reactant by itself. A window is where growth is self-limited, the metal's share of the deposit is within 9 at.% of the film's, the precursor doesn't go on depositing with its residues, and no foreign solid is named. One is named only if it's favoured at the end of every dose (in unlimited growth, of the precursor's), among the elements and the incomplete set of compounds, nearly all binary, that were calculated. The face also has to hold over one atom a nm² of each of its foreign elements, even if only in whole ligands, so a solid may be favoured within a window too. Of several, the one that gains most for each of its atoms is named, though another may be more stable. Where the cycles swing, and no solid passes that test in all of them, one that passes it in over half of them is named. All four functionals put every checked deposition from a halide, a carbonyl or RuO4 too far uphill, by about half of its enthalpy's mean size, so a lack of growth, or etching, may be false even where they agree.", "doubt": "PtF4 leaves as fast as its vapour pressure in the model allows at 50 to 75 °C in rev-vdW-DF2; 175 °C in r²SCAN+rVV10; 100 to 125 °C in optB88-vdW. That rate is an upper bound, and the pressure can be several powers of ten off, so any etching, onset or end of growth there is unsure.", "rev-vdW-DF2": {"outcomes": {"50 °C": "no growth of Pt, with solid PtF4 favoured", "75 to 175 °C": "no growth of Pt, with solid C favoured", "200 to 225 °C": "no growth of Pt", "250 to 350 °C": "no growth of Pt, with solid C favoured", "375 to 650 °C": "etching, with solid C favoured"}, "°C": [100, 150, 200, 250, 300, 350, 400], "Pt in a cycle": [0, 0, 0, 0, 0, -0.062, -1.9], "Pt from the precursor alone": [0, 0, 0, 0, 0, -4.3, -4.1], "where_the_layer_swings_from_cycle_to_cycle_so_that_the_last_ones'_mean_is_given": "300 °C", "at_350_°C_where_the_cycles_give_no_growth": {"left_on_each_nm2": {"CN*": 2.0, "C*": 1.5}}}, "r²SCAN+rVV10": {"°C": [100, 150, 200, 250, 300, 350, 400], "Pt in a cycle": [0, 0, 0, 0, 0, -1.6], "Pt from the precursor alone": [0, 0, 0, 0, 0, -4.1, -4.1]}, "optB88-vdW": {"outcomes": {"50 to 100 °C": "no growth of Pt, with solid PtF4 favoured", "125 to 175 °C": "no growth of Pt, with solid C favoured", "200 to 225 °C": "no growth of Pt", "250 to 325 °C": "no growth of Pt, with solid C favoured", "350 to 650 °C": "etching, with solid C favoured"}, "°C": [100, 150, 200, 250, 300, 350, 400], "Pt in a cycle": [0, 0, 0, 0, 0, -1.2, -1.4], "Pt from the precursor alone": [0, 0, 0, 0, -4.0, -4.2, -4.2], "at_325_°C_where_the_cycles_give_no_growth": {"left_on_each_nm2": {"CN*": 3.0, "N*": 1.5, "C*": 1.2}}}, "RPBE": {"outcomes": {"50 to 100 °C": "no growth of Pt, with solid PtF4 favoured", "125 to 650 °C": "etching"}, "°C": [100, 150, 200, 250, 300, 350, 400], "Pt in a cycle": [0, -2.3, -4.2, -8.7, -210, -3300, -47000], "Pt from the precursor alone": [0, 0, -0.11, -10, -220, -3400, -47000], "at_100_°C_where_the_cycles_give_no_growth": {"left_on_each_nm2": {"F*": 13}}}, "rev-vdW-DF2, if every adsorbate crowds every other": {"50 to 100 °C": "no growth of Pt, with solid PtF4 favoured", "125 to 150 °C": "no growth of Pt, with solid PtF5 favoured", "175 to 300 °C": "no growth of Pt", "325 to 650 °C": "etching"}, "rev-vdW-DF2, if a metal atom can join or leave the film with one halogen, as at a kink": {"50 °C": "no growth of Pt, with solid PtF4 favoured", "75 to 100 °C": "no growth of Pt, with solid C favoured", "125 to 175 °C": "etching, with solid C favoured", "200 °C": "no growth of Pt, with solid C favoured", "225 to 650 °C": "etching, with solid C favoured"}}, "one_simulated_cycle": {"about": "Cycle 3 of rev-vdW-DF2's simulation at 400 °C, on each nm². Only the largest amounts are given.", "doses": [{"dose": "PtF6", "gases_given_off_less_taken_up": {"PtF4(g)": 7.5, "PtF6(g)": -7.3, "PtF5(g)": 1.7, "F2(g)": 0.88, "F(g)": 0.067}, "left_after_its_purge": {"CN*": 2.2, "N*": 1.6, "PtF3*": 0.77, "F*": 0.64, "C*": 0.5, "PtF4*": 0.14}}, {"dose": "(CH3)2NNH2", "gases_given_off_less_taken_up": {"(CH3)2NNH2(g)": -56000, "CH3NCH2(g)": 52000, "H2(g)": 45000, "NH3(g)": 30000, "N2(g)": 11000, "HCN(g)": 8300, "C2H2(g)": 100}, "left_after_its_purge": {"CN*": 2.0, "N*": 1.8, "C*": 0.71}}]}, "simulated_window_up_to_400_°C": {"rev-vdW-DF2": "none", "r²SCAN+rVV10": "none", "optB88-vdW": "none", "RPBE": "none", "agreement": "No functional has one.", "rev-vdW-DF2, if every adsorbate crowds every other": "none", "rev-vdW-DF2, if a metal atom can join or leave the film with one halogen, as at a kink": "none"}}